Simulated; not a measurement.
{"series": "Exchange of OiPr in Zr(OiPr)4 with a co-reactant, in the gas", "what_changes": "the co-reactant", "about": "These values are gathered from the members' own records, and the series may have further members that aren't given here. A pair of members is compared in the methods that have both. The methods disagree on it if two put it in opposite orders, each by more than any stated margin, and it's otherwise too close to tell if one is within that margin. Signs are counted likewise. A percentage is null where the mean size is within the margin. Agreement between methods doesn't show that they're right.", "quantities": [{"quantity": "the reaction's enthalpy at 298 K, in kJ/mol", "methods_and_checks": ["Single points, in Gaussian bases, on PBE0-D3(BJ) structures, with shared vibrational and spin–orbit terms. CCSD(T) is in a triple-zeta basis, with MP2's correction to quadruple zeta. A member may never have been made. The check that follows covers only the members that are marked as within it. On 30 measured exchange enthalpies (nearly all the mean, per ligand, of replacing all of a centre's halides, methyls or hydrides with HF or water), ωB97M-V is off by a mean of 5 kJ/mol (11%), and passes the marks that were set beforehand."], "members": [{"member": "HF, which leaves F on the centre and gives H–OiPr", "ωB97M-V": -48.2, "PBE0-D3(BJ)": -46.5, "r²SCAN-D4": -51.2, "ωB97M(2)": -44.8}, {"member": "NH3, which leaves NH2 on the centre and gives H–OiPr", "ωB97M-V": 79.2, "PBE0-D3(BJ)": 78.1, "r²SCAN-D4": 80.2, "ωB97M(2)": 82.3}, {"member": "H2O, which leaves OH on the centre and gives H–OiPr", "note": "In PBE0-D3(BJ), Zr(OH)(OiPr)3 keeps 2 stray imaginary modes, of up to 65i cm⁻¹, which pushing the atoms that way didn't remove.", "ωB97M-V": 10.7, "PBE0-D3(BJ)": 13.3, "r²SCAN-D4": 12.3, "ωB97M(2)": 14.1}, {"member": "H2S, which leaves SH on the centre and gives H–OiPr", "ωB97M-V": 38.2, "PBE0-D3(BJ)": 30.4, "r²SCAN-D4": 33.3, "ωB97M(2)": 37.1}], "agreement": {"margin": 4.0, "all methods": {"on_each_member's_sign": {"agree": 4, "disagree": 0}, "on_each_pair's_order": {"agree": 6, "disagree": 0}}, "PBE0-D3(BJ) against ωB97M-V": {"on_each_member's_sign": {"agree": 4, "disagree": 0}, "on_each_pair's_order": {"agree": 6, "disagree": 0}, "mean_difference": -1.15, "mean_absolute_difference_as_percent_of_the_mean_size": 7.5, "mean_absolute_difference_in_changes_between_members_as_percent_of_their_mean_size": 8.3}, "r²SCAN-D4 against ωB97M-V": {"on_each_member's_sign": {"agree": 4, "disagree": 0}, "on_each_pair's_order": {"agree": 6, "disagree": 0}, "mean_difference": -1.33, "mean_absolute_difference_as_percent_of_the_mean_size": 6.0, "mean_absolute_difference_in_changes_between_members_as_percent_of_their_mean_size": 5.7}, "ωB97M(2) against ωB97M-V": {"on_each_member's_sign": {"agree": 4, "disagree": 0}, "on_each_pair's_order": {"agree": 6, "disagree": 0}, "mean_difference": 2.2, "mean_absolute_difference_as_percent_of_the_mean_size": 6.2, "mean_absolute_difference_in_changes_between_members_as_percent_of_their_mean_size": 3.4}}}, {"quantity": "the saddle point's enthalpy over the separate reactants at 298 K, in kJ/mol", "methods_and_checks": ["Single points, in Gaussian bases, on PBE0-D3(BJ) structures, with shared vibrational and spin–orbit terms. CCSD(T) is in a triple-zeta basis, with MP2's correction to quadruple zeta. A member may never have been made. The check that follows covers only the members that are marked as within it. A check on 9 measured activation energies (of β-hydride elimination from alkyls of B, Al and Ga, and of the decay of SiH4, Si2H6 and GeH4) missed its marks, as only 5 gave a saddle in PBE0. With ωB97M-V added for such saddles, 9 of the same cases give one, and ωB97M-V is off by a mean of 10 kJ/mol (6.3%), and most on Si2H6, whose saddle lies under its products. Its changes between like molecules are 83% off, and too few are clear for a verdict. Any complex of the two reactants isn't calculated here. Where a Lewis acid meets a base such as NH3 or H2O, the barrier from their complex can be higher by 100 kJ/mol or more."], "members": [{"member": "HF, which leaves F on the centre and gives H–OiPr", "note": "The saddle lies below the separate reactants, which first bind to each other.", "ωB97M-V": -47.0, "PBE0-D3(BJ)": -46.3, "r²SCAN-D4": -56.9, "ωB97M(2)": -43.0}, {"member": "NH3, which leaves NH2 on the centre and gives H–OiPr", "note": "In enthalpy the saddle lies below the separate products, so parting those takes more than this barrier.", "ωB97M-V": 37.3, "PBE0-D3(BJ)": 32.8, "r²SCAN-D4": 29.0, "ωB97M(2)": 40.9}, {"member": "H2O, which leaves OH on the centre and gives H–OiPr", "note": "The saddle lies below the separate reactants, which first bind to each other. In enthalpy the saddle lies below the separate products, so parting those takes more than this barrier. In PBE0-D3(BJ), Zr(OH)(OiPr)3 keeps 2 stray imaginary modes, of up to 65i cm⁻¹, which pushing the atoms that way didn't remove.", "ωB97M-V": -14.9, "PBE0-D3(BJ)": -15.8, "r²SCAN-D4": -23.5, "ωB97M(2)": -10.7}, {"member": "H2S, which leaves SH on the centre and gives H–OiPr", "note": "In enthalpy the saddle lies below the separate products, so parting those takes more than this barrier.", "ωB97M-V": 9.2, "PBE0-D3(BJ)": -2.7, "r²SCAN-D4": -6.2, "ωB97M(2)": 9.1}], "agreement": {"margin": 4.0, "all methods": {"on_each_member's_sign": {"agree": 3, "disagree": 1}, "on_each_pair's_order": {"agree": 6, "disagree": 0}}, "PBE0-D3(BJ) against ωB97M-V": {"on_each_member's_sign": {"agree": 3, "disagree": 0, "too_close_to_tell": 1}, "on_each_pair's_order": {"agree": 6, "disagree": 0}, "mean_difference": -4.15, "mean_absolute_difference_as_percent_of_the_mean_size": 16.6, "mean_absolute_difference_in_changes_between_members_as_percent_of_their_mean_size": 14.9}, "r²SCAN-D4 against ωB97M-V": {"on_each_member's_sign": {"agree": 3, "disagree": 1}, "on_each_pair's_order": {"agree": 6, "disagree": 0}, "mean_difference": -10.5, "mean_absolute_difference_as_percent_of_the_mean_size": 38.9, "mean_absolute_difference_in_changes_between_members_as_percent_of_their_mean_size": 8.2}, "ωB97M(2) against ωB97M-V": {"on_each_member's_sign": {"agree": 4, "disagree": 0}, "on_each_pair's_order": {"agree": 6, "disagree": 0}, "mean_difference": 2.93, "mean_absolute_difference_as_percent_of_the_mean_size": 11.0, "mean_absolute_difference_in_changes_between_members_as_percent_of_their_mean_size": 4.8}}}]}